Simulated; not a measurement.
{"formula": "SrCuIrO6", "space_group": "C2", "property": "orbital make-up of the electronic states", "method": {"name": "r²SCAN, with Löwdin's projections of the states", "program": "our DFT code", "known_error": "In our tests on 61 crystals, our DFT code and VASP agreed within 0.05 eV on a centre and 1 point on a share nine times in ten, but another choice of orbitals often changes a share by 10 to 60% of itself, and typically moves a centre by 0.1 eV, or by 0.3 for an early metal's d and 0.7 for a metal's p."}, "notes": ["Our DFT code projects the states on free atoms' orbitals, made orthogonal by Löwdin's method, and our own script averages over energy, so counts and shares are approximate.", "A shell's centre is the mean energy of the middle 80% of its filled states, over all its element's atoms, and its marks are the means around their 10% and 90% points. Its count includes its share of the bonds, so a formally empty shell has one too.", "What a shell has below the lowest energy that is counted, as in the 2s bands of N, O and F, is left out, so its count can be short.", "Energies are from the valence-band top, and states are counted down to −12 eV. A shell may have gaps between its marks, so its centre is a mean and needn't be a level. Weight in a distant band can pull a mark far out, and the centre too.", "The shares of the highest filled and the lowest empty state are means over any states that are degenerate with them. Those within 0.3 eV can differ, since a flatter band nearby can outweigh that state.", "The rest of the states lies in shells that aren't named, such as most elements' outer s, or in no orbital, as between the atoms. Most metals' empty p shells aren't projected on, so their neighbours' counts and shares take in part of that weight.", "The empty d shell of Sr is projected on for the shares, and not for the counts.", "The d shell of Sr is wide enough to take in part of the neighbours' states, so its weight in the filled states can be too high.", "These states are calculated without spin–orbit coupling, which would split Ir 5d.", "The remaining notes are on the crystal's structure and ground state.", "r²SCAN binds monovalent Cu in oxides too weakly against divalent Cu and the metal, by about 0.1 eV for each Cu atom in our test against measurement. So it makes Cu₂O unstable against CuO and Cu, though the real one is stable.", "The magnetic orders were compared without spin–orbit coupling, which is strong on Ir, and can change which is lowest.", "r²SCAN can choose the wrong magnetic order, or give one to a crystal that really has none."], "caution": "The crystal's structure or ground state is in some doubt; see the notes after the results.", "values": {"filled_shells": {"Cu 3d": {"electrons_per_atom": 9.0, "centre_eV": -3.09, "lower_mark_eV": -5.5, "upper_mark_eV": -0.9}, "Ir 5d": {"electrons_per_atom": 5.8, "centre_eV": -5.73, "lower_mark_eV": -7.1, "upper_mark_eV": -1.0}, "O 2p": {"electrons_per_atom": 4.9, "centre_eV": -3.15, "lower_mark_eV": -6.5, "upper_mark_eV": -0.7}}, "shares_within_0.3_eV_of_the_valence_band_top_percent": {"O 2p": 61, "Ir 5d": 26, "Cu 3d": 8, "Sr 4d": 2, "the rest": 2}, "shares_within_0.3_eV_of_the_conduction_band_bottom_percent": {"O 2p": 55, "Ir 5d": 35, "Cu 3d": 5, "Sr 4d": 2, "the rest": 3}, "shares_of_the_highest_filled_state_percent": {"O 2p": 63, "Ir 5d": 24, "Cu 3d": 10, "Sr 4d": 1, "the rest": 3}, "shares_of_the_lowest_empty_state_percent": {"O 2p": 51, "Ir 5d": 39, "Cu 3d": 4, "Sr 4d": 3, "the rest": 3}}, "structure": {"cell": {"a": 5.431, "b": 8.54, "c": 5.273, "beta": 94.79}, "sites": [["Sr", "2a", 0, 0, 0], ["Cu", "2b", 0, 0.6964, 0.5], ["Ir", "2b", 0, 0.3525, 0.5], ["O", "4c", 0.123, 0.5351, 0.6957], ["O", "4c", 0.158, 0.2349, 0.7426], ["O", "4c", 0.1948, 0.8456, 0.673]], "relaxed_in": "r²SCAN", "starting_structure": "a calculated one from the Alexandria database"}, "ground_state": {"method": "r²SCAN", "program": "our DFT code", "energy_above_hull_meV_per_atom": 83, "magnetic_order": "antiferromagnetic"}, "notes_on_the_results": {"notes": ["The remaining notes are on the crystal's structure and ground state.", "Without a U, the gap in r²SCAN of a compound with moments on an open d shell can be several times too narrow."]}, "run_times": {"this_property": ["Our DFT code, r²SCAN single point with density of states, 2 runs (18 atoms, 140 k-points, 864-point k-mesh for the density of states, spin-polarised): 4.9 to 5.8 min each on 16 vCPUs (AMD EPYC).", "Of these, the runs added for the analysis of the shells (methods run: r²SCAN) used 79 vCPU-minutes.", "Of these, the runs added for the analysis of the band edges (methods run: r²SCAN) used 92 vCPU-minutes.", "A calculation may also rest on runs that weren't added for it."]}}